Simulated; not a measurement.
{"title": "A matched pair for the selective deposition of HfO₂: Hf(NMe₂)₄, with Si(nPr)(OMe)₃ as the inhibitor, on TiSi₂(001) and on HfO₂", "precursor": "Hf(NMe₂)₄ [tetrakis(dimethylamido)hafnium]", "inhibitor": "Si(nPr)(OMe)₃ [trimethoxy(propyl)silane]", "co-reactant": "H₂O [water]", "series": ["Selective deposition: Hf(NMe₂)₄ [tetrakis(dimethylamido)hafnium], after Si(nPr)(OMe)₃ [trimethoxy(propyl)silane], on two surfaces. The first is each member in turn, and the second is amorphous HfO₂ with 6.7 OH per nm²", "Selective deposition: Hf(NMe₂)₄ [tetrakis(dimethylamido)hafnium], after each inhibitor, on two surfaces. The first is bare C54-TiSi₂(001), and the second is amorphous HfO₂ with 6.7 OH per nm²"], "method": "Plane-wave PAW DFT, on periodic slabs. Learned potentials quenched any glass and proposed the poses and paths, and r²SCAN+rVV10 refined the lowest, so it gives the structures, bond lengths and charges. The other functionals' energies are single points on those structures, with hybrids only where the slab has a gap. A lower pose or path may exist, and only a few sorts of first reaction were searched. On a layer those were up to three sorts at what is left of the surface, and one attack on the inhibitor.", "known_errors": "Such calculations failed our test of whether they predict a measured selectivity. A kinetic rule, which we fixed beforehand, turned their energies into a call of growth on one surface, on the other, or with no selectivity. It was right for 22 of 50 published cases (44%), where always saying “no selectivity” is right for 25. Of the 25 selective cases it got 6 and had 3 backwards, and it called 9 of the other 25 selective. Where all the functionals agreed it was right for 19 of 38. On 24 further cases it got 11, as does that same guess. This tests the slabs, the energies and that rule together, and says nothing of any one energy's accuracy. The simpler comparisons of rates that are given here weren't tested themselves, and neither they nor the methods' agreement should be read as a forecast of whether or where a film grows. Each surface is one small, ideal patch, which is taken to stay as it is. A rate is that of the most reactive site that was found, however scarce, so a face with few such sites can seem as reactive as one with many. Steps, grain boundaries, dirt, later reactions, the precursor's decomposition in the gas and the growth of nuclei are left out, so a ratio of first steps' rates isn't a film's selectivity. This method's transition states missed our check against measurements: r²SCAN+rVV10 put 18 of 19, mostly of small molecules on silicon and metals, lower against the gas than experiments do, and was off by 0.38 eV on average (76% of their mean size, or 3.7 decades in a rate at 250 °C), and rev-vdW-DF2 by 0.30 eV (59%). A second check judged r²SCAN+rVV10's mean errors by pass marks that we fixed beforehand. Its measurements are mostly of small molecules, and its desorptions mostly of weakly bound ones, near 200 K. The 55 free-energy barriers to desorption from metals were 22% off, mostly too high, which passes, but is no better than guessing one value for all (rev-vdW-DF2 was 30% off, mostly too low, and misses). Without Au and Ag r²SCAN+rVV10's error is 32%, which would miss. The 31 on bare oxides and graphite were 18% off, which passes (rev-vdW-DF2 was 29% off, and misses). The 20 prefactors of desorption were 1.5 decades off, mostly too high, which only just passes, but is no better than guessing one value for all. The 16 free-energy barriers to a first reaction on metals were 26% off, mostly too low, which misses (rev-vdW-DF2 was 26% off, mostly too low, and misses). The 14 free-energy barriers to a layer's decomposition on metals were 51% off, mostly too high, which misses, and is no better than guessing one value for all (rev-vdW-DF2 was 50% off, and misses). The worst was four times too high, in a perfect layer that left its fragments no free site, and 3 more layers gave no value. The 10 chances that a precursor reacts at a collision were 4.2 decades off, too high in 8, which misses, and is no better than guessing one value for all (rev-vdW-DF2 was 4.0 decades off, too high in 8, and misses). About half of those references are our estimates from the dose that saturates a face, whereas the calculation is for its best site. The 12 chances that H₂ or CH₄ reacts at a collision with a metal were 1.6 decades off, too high in 12, which passes (rev-vdW-DF2 was 1.0 decades off, too high in 10, and passes). The 43 full layers' densities were 27% off, which misses. On metals the outcome was right for 42 of 43 molecules that react on heating, and 18 of 27 that leave whole, which misses. Another 5 of its slowest cases hadn't ended. No rate was checked for a precursor of Mo, Ru or Hf, on a native oxide, or for any precursor on a layer. The TiSi₂(001) slab isn't in its lowest form. The values here count from the slab as it was prepared, unless they say otherwise. We didn't test whether a state has taken a lower form.", "definitions": "Energies are electronic ones, in eV, with no zero-point term. A binding energy, a top and a reaction energy count from the surface and the molecule apart, and are negative where they lie lower. A reaction's top is its highest saddle, or what stands in for one, and its products may lie higher still. Its barrier is that top above the whole molecule's bound state, as it's given. No barrier was searched between that state and the gas or a path's start, so the desorption barrier is taken as the binding's size. A reaction's values are those of the site where its path was followed, and its product may lie lower at another. A table of the fastest reaction's rates takes each method's own fastest at each temperature. But on a layer each reaction's way in from the gas was followed too, and gives the top where it's the harder step. A layer's loss counts from the intact layer, with any co-reactant apart. It's that of one of the better-held molecules, so a weaker one may go sooner, and the last ones later. A method that has no value for it is given r²SCAN+rVV10's in the fates. Those and the uptakes are a freshly dosed layer's, before any co-reactant. A star marks what is bound to the surface, and ·H a molecule or ligand that has taken up a hydrogen.", "rates": {"about": "Rates are by transition-state theory, from each named method's energies on r²SCAN+rVV10's structures, with a value for each temperature. The spread is the range of the methods' logarithms. rev-vdW-DF2 and optB88-vdW are close kin, so their agreement shows little. Gases are ideal, with their translation, rigid rotation, symmetry number and spin. Calculated vibrations are r²SCAN+rVV10's harmonic ones, of the whole molecule and of the surface's light atoms that it engages. A small imaginary one counts as real, and any under 50 cm⁻¹ is raised to that. Estimated vibrations come from a rule of ours, which turns a gas's rigid motions into soft vibrations and is fitted to calculated ones, so their prefactors are only typical ones. On 919 calculated states, most of them outside that fit, it misses the free energy's thermal part by 12% on average (about 13-fold in a rate at 280 °C), and by far more with bulky ligands, so it's shifted to match a like calculated state where there is one. For a bulky precursor that is bonded or reacting on an insulator's layer, that shift instead comes from fits of ours to how tightly its structure is held, made on about 4,000 calculated states. With each face left out in turn, they miss those states' thermal part by 5% on average (about threefold in a rate at 250 °C). They're less sure in the most crowded states, and at a top that is no saddle. On a conductor's layer the same fits are used, and are less sure, since they were made on insulators. They're corrected there by half of their mean miss on the clean face, for that precursor or else for others. Every site is taken to cover 0.2 nm², to match the calculated one, to ignore its neighbours and to trap each molecule that strikes it while it's empty. Desorption follows from that by detailed balance. “At once” marks a constant over kT/h, about 10¹³ s⁻¹, where this theory fails and no spread is given. A reaction's rate is how fast an unreacted site is converted for good, if that were its only reaction. A product can fall back until its by-product leaves, or until a further step uses it up, which is assumed to take a second. Only the time that a site spends unreacted is counted, so a rate can exceed that step's. A layer's group that leaves as a molecule counts as lost only once it's in the gas. An H atom that splits off an arriving molecule on a metal is assumed not to return. The rate includes the wait for a molecule, so it can't exceed the collisions, and methods that all reach that limit may still differ on the barrier. Tunnelling, other conformers and a weakly bound molecule's free gliding are left out, so the spread isn't the whole error. These are single steps on an ideal face, and not rates of growth.", "celsius": [150, 250, 350], "pressures_Pa": {"precursor": 10, "inhibitor": 100, "co-reactant": 100}}, "surfaces": {"TiSi₂(001)": {"is": "bare C54-TiSi₂(001)", "note": "This four-layer slab takes a slight (2×1) distortion, which is calculated and not a measured one.", "work_function_eV": {"r²SCAN+rVV10": 3.84}}, "HfO₂": {"is": "amorphous HfO₂ with 6.7 OH per nm²", "note": "This is one patch of 1.2 nm² of one glass, whose sites differ from each other and from other patches'.", "slab's_band_edges_from_the_vacuum_eV": {"r²SCAN+rVV10": {"highest_filled": -5.69, "lowest_empty": -1.4}, "HSE06-D3(BJ)": {"highest_filled": -6.39, "lowest_empty": -1.07}}}}, "precursor_on_the_clean_surfaces": {"TiSi₂(001)": {"cell": "1.57 nm², 96 atoms before the gas, 3×3 k-points and 510 eV", "whole_molecule": {"held_by": "2 bonds between its N and the face's Ti and 2 bonds between its Hf and the face's Si", "shortest_distances_Å": {"its N to the face's Ti": 2.12, "its Hf to the face's Si": 2.86}, "its_most_stretched_bond": "Hf–N, by 15%", "bader_charge_of_the_bound_molecule_e": -0.24, "binding_energy_eV": {"r²SCAN+rVV10": -3.48, "rev-vdW-DF2": -3.19, "optB88-vdW": -3.33, "spread": "0.29 eV (8%)"}, "vibrations": "calculated", "desorption": {"log10_rate_constant_per_second": {"r²SCAN+rVV10": [-16.4, -8.7, -3.6], "rev-vdW-DF2": [-13.1, -6.0], "optB88-vdW": [-14.8, -7.4]}}}, "fastest_reaction_by_r²SCAN+rVV10_at_250_C": {"equation": "Hf(NMe₂)₄ → C₈H₂₃HfN₄* + H*, by C–H scission", "doubts": ["Some of these results are doubtful; see the notes after them."], "sort": "scission of one of its C–H bonds", "lengths_at_its_top_Å": {"C–H, parting": 1.62}, "bader_charge_of_the_gas's_atoms_at_its_end_e": -1.29, "reaction_energy_eV": {"r²SCAN+rVV10": -2.76, "rev-vdW-DF2": -2.57, "optB88-vdW": -2.61, "spread": "0.19 eV (7%)"}, "vibrations": "calculated", "notes_on_the_results": {"doubts": ["By r²SCAN+rVV10 at 250 °C its H could return within a second, so its rate holds only if that H is carried off.", "Its reaction energy is that of a lower form of the product, to which no way was calculated."]}}, "other_reactions": [{"equation": "Hf(NMe₂)₄ → Hf(NMe₂)₃* + NMe₂*", "doubts": ["Some of these results are doubtful; see the notes after them."], "r²SCAN+rVV10": {"reaction_energy_eV": -3.54}, "notes_on_the_results": {"doubts": ["At 250 °C its product mostly falls back.", "Its reaction energy is that of a lower form of the product, to which no way was calculated."]}}]}, "HfO₂": {"cell": "1.19 nm², 105 atoms before the gas, 1×1 k-points and 540 eV", "doubts": ["Some of these results are doubtful; see the notes after them."], "whole_molecule": {"held_by": "1 bond between its Hf and the face's O, 1 bond between its N and the face's Hf and 1 hydrogen bond between its N and the face's H", "shortest_distances_Å": {"its Hf to the face's O": 2.13, "its N to the face's Hf": 2.33, "its N to the face's H": 1.88}, "its_most_stretched_bond": "Hf–N, by 11%", "bader_charge_of_the_bound_molecule_e": 0.07, "binding_energy_eV": {"r²SCAN+rVV10": -2.19, "rev-vdW-DF2": -1.83, "optB88-vdW": -2.14, "HSE06-D3(BJ)": -2.18, "ωB97M-V": -2.24, "spread": "0.41 eV (19%)"}, "vibrations": "calculated", "desorption": {"log10_rate_constant_per_second": {"r²SCAN+rVV10": [-2.5, 2.2, 5.5], "rev-vdW-DF2": [1.7, 5.7, 8.3], "optB88-vdW": [-1.9, 2.7, 5.9], "HSE06-D3(BJ)": [2.3, 5.5], "ωB97M-V": [-3.2, 1.7, 5.0]}}}, "fastest_reaction_by_r²SCAN+rVV10_at_250_C": {"equation": "O–H* + Hf(NMe₂)₄ → O–Hf(NMe₂)₃* + HNMe₂", "doubts": ["Some of these results are doubtful; see the notes after them."], "sort": "exchange of its NMe₂ with the face's O–H", "lengths_at_its_top_Å": {"O–H, parting": 1.1, "H–N, forming": 1.5, "Hf–O, forming": 2.56}, "desorption_barrier_of_the_by_product_eV": {"r²SCAN+rVV10": 1.08, "rev-vdW-DF2": 0.94, "optB88-vdW": 1.08, "ωB97M-V": 1.17}, "vibrations": "calculated and estimated", "notes_on_the_results": {"doubts": ["Another proposed path, which might be lower, came to nothing in DFT."]}}, "other_reactions": [{"equation": "Hf(NMe₂)₄ → HfC₈H₂₄N₄(H)*, with what it took from the face in brackets", "no_result": "DFT followed it, but its top, its product or its rate was unsound, so its values are left out. As calculated it wasn't clearly faster than those that are given, though it might be."}, {"equation": "Hf(NMe₂)₄ → Hf(NMe₂)₃* + NMe₂*", "no_result": "DFT followed it, but its top, its product or its rate was unsound, so its values are left out. As calculated it wasn't clearly faster than those that are given, though it might be."}], "notes_on_the_results": {"doubts": ["The face has rearranged under the bound molecule, in that 1 of its Hf–O bonds parted. The binding includes that, and no barrier to it was searched for."]}}}, "inhibitor_on_the_clean_surfaces": {"HfO₂": {"cell": "1.19 nm², 105 atoms before the gas, 1×1 k-points and 540 eV", "whole_molecule": {"held_by": "1 bond between its O and the face's Hf and 1 hydrogen bond between its O and the face's H", "shortest_distances_Å": {"its O to the face's Hf": 2.37, "its O to the face's H": 1.99}, "bader_charge_of_the_bound_molecule_e": 0.01, "binding_energy_eV": {"r²SCAN+rVV10": -1.54, "rev-vdW-DF2": -1.2, "optB88-vdW": -1.58, "HSE06-D3(BJ)": -1.63, "ωB97M-V": -1.67, "spread": "0.47 eV (31%)"}, "vibrations": "calculated", "desorption": {"log10_prefactor_per_second_at_250_C": 20.7, "log10_rate_constant_per_second": {"r²SCAN+rVV10": [3.7, 7.0, 9.2], "rev-vdW-DF2": [7.8, 10.3, 12.0], "optB88-vdW": [3.3, 6.7, 8.9], "HSE06-D3(BJ)": [2.7, 6.2, 8.5], "ωB97M-V": [2.2, 5.7, 8.1], "spread": [5.6, 4.6, 3.9]}}}, "fastest_reaction_by_r²SCAN+rVV10_at_250_C": {"equation": "O–H* + Si(nPr)(OMe)₃ → O–Si(nPr)(OMe)₂* + MeOH", "sort": "exchange of its OMe with the face's O–H", "lengths_at_its_top_Å": {"O–H, parting": 1.24, "Si–O, parting": 1.88, "H–O, forming": 1.19, "Si–O, forming": 1.64}, "reaction_energy_with_the_by_product_in_the_gas_eV": {"r²SCAN+rVV10": -0.8, "rev-vdW-DF2": -0.69, "optB88-vdW": -0.84, "HSE06-D3(BJ)": -0.94, "ωB97M-V": -0.83, "spread": "0.25 eV (31%)"}, "the_same_with_the_product_settled_to_a_lower_form_which_the_rates_do_not_use_eV": {"r²SCAN+rVV10": -1.09, "rev-vdW-DF2": -0.87, "optB88-vdW": -1.13, "HSE06-D3(BJ)": -1.22, "ωB97M-V": -1.2, "spread": "0.35 eV (32%)"}, "desorption_barrier_of_the_by_product_eV": {"r²SCAN+rVV10": 1.14, "rev-vdW-DF2": 1.02, "optB88-vdW": 1.12, "HSE06-D3(BJ)": 1.05, "ωB97M-V": 1.12, "spread": "0.12 eV (11%)"}, "vibrations": "calculated", "log10_prefactor_per_second_at_250_C": 10.9}, "other_reactions": [{"equation": "Si(nPr)(OMe)₃ → Si(nPr)(OMe)₂* + OMe*, with further changes of bonds", "notes_on_the_results": {"doubts": ["At 250 °C its product mostly falls back.", "Bonds other than its own changed too, and the energies include that.", "A path with a saddle 0.19 eV lower was passed over, for its poorer product or its other stages."]}}]}}, "inhibitor_layers": {"TiSi₂(001)": {"form": "a layer of SiC₅H₁₃O₂ and CH₃O from Si(nPr)(OMe)₃, held by Si–Si and O–Ti bonds (Si(nPr)(OMe)₃ → SiC₅H₁₃O₂* + CH₃O*)", "doubts": ["Some of these results are doubtful; see the notes after them."], "molecules_in_the_cell": 2, "height_Å": 4.7, "bonds_to_the_face_of_its_largest_fragment": {"Si–Si": {"for_each_molecule": 1.0, "mean_Å": 2.3}, "O–Ti": {"for_each_molecule": 1.5, "mean_Å": 2.22}}, "share_of_the_face_hidden_from_above": 0.78, "widest_opening_from_above_Å": 1.9, "widest_opening_with_one_missing_Å": 8.4, "energy_of_adding_the_first_eV": {"r²SCAN+rVV10": -2.63, "rev-vdW-DF2": -2.63, "optB88-vdW": -2.73, "spread": "0.10 eV (4%)"}, "loss_by_heat": {"equation": "C₅H₁₃O₂Si* → C₃H₇* + C₂H₆O₂Si*", "doubts": ["Some of these results are doubtful; see the notes after them."], "reaction_energy_eV": {"r²SCAN+rVV10": 0.93, "rev-vdW-DF2": 0.97, "optB88-vdW": 0.87, "spread": "0.10 eV (11%)"}, "vibrations": "calculated and estimated", "log10_rate_of_crossing_its_top_per_molecule_per_second": {"r²SCAN+rVV10": [-8.9, -4.7, -1.8], "rev-vdW-DF2": [-7.5, -3.6, -0.9], "optB88-vdW": [-8.9, -4.7, -1.8], "spread": [1.4, 1.1, 0.9]}, "notes_on_the_results": {"doubts": ["By r²SCAN+rVV10 at 250 °C its product mostly falls back, so its rate of crossing is an upper limit on its decomposing by this path.", "Bonds other than its own changed too, and the energies include that.", "In C₅H₁₃O₂Si* → C₃H₇* + C₂H₆O₂Si* nothing was followed to the gas. Its products lie where the path ended, which may be far above their lowest places. So the molecule may decompose nearly as fast as it crosses that top.", "Its molecules also rest on the face by a fully bonded N, O or S. Scissions at that atom weren't searched, so the layer may go far sooner than this."]}}, "loss_by_H₂O": {"equation": "C₅H₁₃O₂Si* + H₂O → C₅H₁₄O₂Si + OH*", "reaction_energy_with_the_by_product_in_the_gas_eV": {"r²SCAN+rVV10": 0.6, "rev-vdW-DF2": 0.57, "optB88-vdW": 0.65, "spread": "0.08 eV (13%)"}, "vibrations": "calculated", "log10_rate_per_molecule_per_second": {"r²SCAN+rVV10": [3.8, 4.2, 3.9], "rev-vdW-DF2": [4.5, 4.2, 3.9], "optB88-vdW": [4.6, 4.3]}}, "notes_on_the_results": {"doubts": ["Its first molecule's energy is -2.63 eV in r²SCAN+rVV10, where the separate calculation of its reactions on the clean face gave -2.15, at another site or in another pose or cell."]}}, "HfO₂": {"form": "a layer of SiC₅H₁₃O₂ from Si(nPr)(OMe)₃, held by Si–O bonds, in place of some of the face's H (Si(nPr)(OMe)₃ + H* → SiC₅H₁₃O₂* + CH₄O)", "molecules_in_the_cell": 3, "molecules_per_nm2": 2.5, "height_Å": 4.5, "bonds_to_the_face": {"Si–O": {"for_each_molecule": 1.0, "mean_Å": 1.61}, "O–Hf": {"for_each_molecule": 0.7, "mean_Å": 2.52}}, "hydrogen_bonds": {"the face's O–H to its O": {"for_each_molecule": 0.7, "mean_Å": 1.82}}, "share_of_the_face_hidden_from_above": 0.96, "widest_opening_from_above_Å": 1.4, "widest_opening_with_one_missing_Å": 4.1, "face's_protons_left_in_the_cell": {"O–H": 5}, "energy_of_adding_the_first_eV": {"r²SCAN+rVV10": -1.0, "rev-vdW-DF2": -0.85, "optB88-vdW": -1.1, "HSE06-D3(BJ)": -1.19, "ωB97M-V": -1.07, "spread": "0.34 eV (34%)"}, "loss_by_heat": {"equation": "C₅H₁₃O₃Si* + H* → C₅H₁₄O₃Si", "doubts": ["Some of these results are doubtful; see the notes after them."], "note": "In r²SCAN+rVV10 its top is crossed far faster than this, and the rate is set by the escape of what leaves.", "reaction_energy_with_the_by_product_adsorbed_eV": {"r²SCAN+rVV10": 1.12, "rev-vdW-DF2": 0.99, "optB88-vdW": 1.06, "HSE06-D3(BJ)": 1.07, "ωB97M-V": 1.21, "spread": "0.22 eV (20%)"}, "reaction_energy_with_the_by_product_in_the_gas_eV": {"r²SCAN+rVV10": 2.25, "rev-vdW-DF2": 1.91, "optB88-vdW": 2.3, "HSE06-D3(BJ)": 2.2, "ωB97M-V": 2.36, "spread": "0.45 eV (20%)"}, "vibrations": "calculated", "log10_rate_per_molecule_per_second": {"r²SCAN+rVV10": [-3.9, 1.1, 4.4], "rev-vdW-DF2": [0.2, 4.3, 6.5], "optB88-vdW": [-4.5, 0.5, 3.9], "HSE06-D3(BJ)": [-3.2, 1.6, 4.8], "ωB97M-V": [-5.2, 0.0, 3.4], "spread": [5.4, 4.3, 3.1]}, "notes_on_the_results": {"doubts": ["A stretch of its way has no located saddle, and a higher one may lie there.", "The layer is crowded, in that its weakest molecule gains 0.5 eV less than a lone one in r²SCAN+rVV10. Any one molecule's loss can relieve that, so a fast loss may only thin the layer."]}}, "loss_by_H₂O": {"equation": "C₅H₁₃O₃Si* + H₂O → C₅H₁₄O₃Si + OH*", "doubts": ["Some of these results are doubtful; see the notes after them."], "reaction_energy_with_the_by_product_in_the_gas_eV": {"rev-vdW-DF2": 0.76, "optB88-vdW": 1.06, "HSE06-D3(BJ)": 0.99, "ωB97M-V": 1.02}, "vibrations": "calculated", "log10_rate_per_molecule_per_second": {"r²SCAN+rVV10": [-0.5, -0.1, 0.2], "rev-vdW-DF2": [-1.5, -0.9, -0.6], "optB88-vdW": [-1.6, -0.5, -0.2], "HSE06-D3(BJ)": [-1.9, -0.9], "ωB97M-V": [-1.8, -1.2, -0.7]}, "notes_on_the_results": {"doubts": ["The layer is crowded, in that its weakest molecule gains 0.5 eV less than a lone one in r²SCAN+rVV10. Any one molecule's loss can relieve that, so a fast loss may only thin the layer."]}}}}, "precursor_on_a_full_layer": {"TiSi₂(001)": {"cell": "1.57 nm², with 148 atoms in the slab and its layer, 2×2 k-points and a cutoff of 540 eV", "whole_molecule": {"held_by": "no bond or hydrogen bond, going by distances", "shortest_distances_Å": {"its H to an inhibitor's O": 2.39}, "height_of_its_Hf_above_the_undisturbed_layer's_highest_heavy_atom_Å": 2.0, "binding_energy_eV": {"r²SCAN+rVV10": -0.79, "rev-vdW-DF2": -0.67, "optB88-vdW": -1.02, "spread": "0.35 eV (44%)"}, "vibrations": "estimated", "desorption": {"log10_prefactor_per_second_at_250_C": 19.1, "log10_rate_constant_per_second": {"r²SCAN+rVV10": [11.0, 12.6, "at once"], "rev-vdW-DF2": [12.4, "at once", "at once"], "optB88-vdW": [8.3, 10.3, 11.7], "spread": [4.1, null, null]}}}, "fastest_reaction_by_r²SCAN+rVV10_at_250_C": {"equation": "Hf(NMe₂)₄ → C₈H₂₃HfN₄* + H*, by C–H scission", "doubts": ["Some of these results are doubtful; see the notes after them."], "sort": "scission of one of its C–H bonds", "lengths_at_its_top_Å": {"C–H, parting": 1.75}, "reaction_energy_eV": {"r²SCAN+rVV10": -0.01, "rev-vdW-DF2": 0.14, "optB88-vdW": -0.16, "spread": "0.30 eV"}, "vibrations": "estimated", "log10_prefactor_per_second_at_250_C": 10.5, "notes_on_the_results": {"doubts": ["By r²SCAN+rVV10 at 250 °C its H could return within a second, so its rate holds only if that H is carried off.", "Its saddle wasn't followed down to the reactants and the products."]}}, "other_reactions": [{"equation": "[CH₃O]* + Hf(NMe₂)₄ → NMe₂* + [CH₃O]Hf(NMe₂)₃, where the inhibitor's group is in square brackets", "doubts": ["Some of these results are doubtful; see the notes after them."], "r²SCAN+rVV10": {"reaction_energy_with_the_by_product_in_the_gas_eV": 0.03}, "notes_on_the_results": {"doubts": ["Its saddle wasn't followed down to the reactants and the products.", "The surface without what leaves was built afresh from the undisturbed layer, which gave a lower form than the search's own. No path to that form was searched.", "In DFT its products didn't keep the equation's bonds while they lay together on the surface, so only their energy apart is given."]}}]}, "HfO₂": {"note": "These take the layer as given, though r²SCAN+rVV10 doesn't show it to stay at 250 or 350 °C.", "cell": "1.19 nm², with 165 atoms in the slab and its layer, 1×1 k-points and a cutoff of 540 eV", "not_searched": ["The clean face's reaction Hf(NMe₂)₄ → Hf(NMe₂)₃* + NMe₂* wasn't searched here."], "whole_molecule": {"held_by": "no bond or hydrogen bond, going by distances", "shortest_distances_Å": {"its Hf to an inhibitor's H": 3.48}, "height_of_its_Hf_above_the_undisturbed_layer's_highest_heavy_atom_Å": 2.2, "bader_charge_of_the_bound_molecule_e": 0.01, "binding_energy_eV": {"r²SCAN+rVV10": -0.69, "rev-vdW-DF2": -0.58, "optB88-vdW": -0.91, "HSE06-D3(BJ)": -0.7, "ωB97M-V": -0.78, "spread": "0.33 eV (48%)"}, "vibrations": "estimated", "desorption": {"log10_rate_constant_per_second": {"r²SCAN+rVV10": [12.2, "at once", "at once"], "rev-vdW-DF2": ["at once", "at once", "at once"], "optB88-vdW": [9.5, 11.4, 12.6], "HSE06-D3(BJ)": [12.1, "at once", "at once"], "ωB97M-V": [11.1, 12.6, "at once"]}}}, "fastest_reaction_by_r²SCAN+rVV10_at_250_C": {"equation": "Hf(NMe₂)₄ → HfC₈H₂₄N₄(H)*, with what it took from the face in brackets", "doubts": ["Some of these results are doubtful; see the notes after them."], "sort": "a reaction in which the face's O–H bond parts", "lengths_at_its_top_Å": {"O–H, parting": 1.23, "N–H, forming": 1.33}, "reaction_energy_eV": {"r²SCAN+rVV10": -0.09, "rev-vdW-DF2": 0.19, "optB88-vdW": -0.28, "HSE06-D3(BJ)": 0.15, "ωB97M-V": -0.33, "spread": "0.52 eV"}, "vibrations": "estimated", "log10_prefactor_per_second_at_250_C": 8.8, "notes_on_the_results": {"doubts": ["By r²SCAN+rVV10 at 250 °C its product mostly falls back, so its rate rests on the assumed further step, and would be higher if that is quicker.", "Its saddle wasn't followed down to the reactants and the products.", "Other bonds changed too, or an inhibitor was pushed up, and the energies include that."]}}, "other_reactions": [{"equation": "O–H* + Hf(NMe₂)₄ → O–Hf(NMe₂)₃* + HNMe₂", "doubts": ["Some of these results are doubtful; see the notes after them."], "r²SCAN+rVV10": {"reaction_energy_with_the_by_product_in_the_gas_eV": 0.44}, "notes_on_the_results": {"doubts": ["Its saddle wasn't followed down to the reactants and the products.", "Other bonds changed too, or an inhibitor was pushed up, and the energies include that."]}}]}}, "precursor_on_a_layer_with_one_molecule_missing": {"TiSi₂(001)": {"cell": "1.57 nm², with 122 atoms in the slab and its layer, 2×2 k-points and a cutoff of 540 eV", "not_searched": ["No further reaction was searched, since in the learned potential the precursor reacts freely with the face itself."], "whole_molecule": {"held_by": "bonding of its N to the face's Ti and bonding of its Hf to the face's Si", "shortest_distances_Å": {"its Hf to the face's Si": 2.76, "its N to the face's Ti": 2.12}, "bader_charge_of_the_bound_molecule_e": -0.36, "binding_energy_eV": {"r²SCAN+rVV10": -3.47, "rev-vdW-DF2": -3.2, "optB88-vdW": -3.44, "spread": "0.27 eV (8%)"}, "vibrations": "estimated", "desorption": {"log10_prefactor_per_second_at_250_C": 24.3, "log10_rate_constant_per_second": {"r²SCAN+rVV10": [-16.0, -8.2, -3.0], "rev-vdW-DF2": [-12.8, -5.7, -0.9], "optB88-vdW": [-15.7, -8.0, -2.8], "spread": [3.2, 2.5, 2.1]}}}, "fastest_reaction_by_r²SCAN+rVV10_at_250_C": {"equation": "Hf(NMe₂)₄ → Hf(NMe₂)₃* + NMe₂*", "doubts": ["Some of these results are doubtful; see the notes after them."], "sort": "scission of its Hf–NMe₂ bond", "lengths_at_its_top_Å": {"Hf–N, parting": 3.05}, "reaction_energy_eV": {"r²SCAN+rVV10": -3.14, "rev-vdW-DF2": -2.92, "optB88-vdW": -3.16, "spread": "0.24 eV (8%)"}, "vibrations": "estimated", "log10_prefactor_per_second_at_250_C": 13.2, "notes_on_the_results": {"doubts": ["By r²SCAN+rVV10 at 250 °C its product mostly falls back, so its rate rests on the assumed further step, and would be higher if that is quicker, as when its parts move apart on the metal or one of them desorbs."]}}}}, "comparison": {"about": "These are calculated steps on ideal slabs, and no forecast of whether or where a film grows, even where the methods agree. A rule that we built on such steps called 22 of 50 published cases of selective deposition rightly (44%), where always saying “no selectivity” gets 25. What follows comes from the same states as the rates above. The precursor's uptake is how often an empty site gains it for at least a second. Where the bound molecule stays that long, every collision is assumed to count, less any that a calculated saddle before that state turns back. Otherwise it's the collisions times the chance of its likeliest reaction that leaves its central atom there. It has a range where a product can fall back or carry that atom off, or where the whole molecule, if it ignored its neighbours, would fill most sites but leaves within a second, as the further step that uses that state up takes a second or no time. Where r²SCAN+rVV10 has a by-product leave within that second, its calculated exit is the further step, and gives no range. By our own criterion the inhibitor stays where a lone molecule takes the layer's form within 100 s at 100 Pa, and then can't return to the gas within a second. A form that loses an H to a metal, or an acidic one to a bare metallic nitride's N or a metal's adsorbed O (whose hop to the metal is assumed), stays instead unless it's over 0.2 eV uphill in free energy, with that H adsorbed or gone as H₂ at 0.1 Pa, and always where we lack the H's energy. The layer is then taken to be complete, unless heat removes one of its molecules, or takes one over the top of a scission on a metal (other than a β hydrogen's), within a second, which may only thin it, and the precursor then has no rate. Nor has it where a form that wouldn't last crosses such a top, or loses one of two fragments other than H, sooner than it returns to the gas. Otherwise, where no form stays the surface is taken to be clean, though a few molecules may still break there, and where only another form does, whose layer wasn't calculated, the precursor has no rate. A layer is full by our own cut-off on what a further molecule gains, and a missing molecule's site is as it was before the inhibitor came. Further bonds, cross-links and reactions of a molecule's leftover ligands are left out, and only a few sorts of loss were searched. A form that has given off a by-product is assumed not to return, though on a hydroxylated oxide it might, by taking a neighbouring OH's proton.", "the_inhibitor's_fate": {"TiSi₂(001)": {"note": "These leave out a possible way of decomposing, which wasn't searched.", "r²SCAN+rVV10": ["stays", "stays", "stays"], "rev-vdW-DF2": ["stays", "stays", "stays"], "optB88-vdW": ["stays", "stays", "stays"]}, "HfO₂": {"r²SCAN+rVV10": ["stays", "thins or decomposes", "thins or decomposes"], "rev-vdW-DF2": ["thins or decomposes", "thins or decomposes", "thins or decomposes"], "optB88-vdW": ["stays", "thins or decomposes", "thins or decomposes"], "HSE06-D3(BJ)": ["stays", "thins or decomposes", "thins or decomposes"], "ωB97M-V": ["stays", "stays", "thins or decomposes"]}}, "log10_of_the_precursor's_uptake_on_TiSi₂(001)_over_that_on_HfO₂": {"without the inhibitor": {"r²SCAN+rVV10": [0.0, 0.0, 0.0], "rev-vdW-DF2": [0.0, 0.0, 0.2], "optB88-vdW": [0.0, 0.0, 0.0], "spread": [0.0, 0.0, 0.2]}}, "at_250_C": {"the inhibitor": "By r²SCAN+rVV10, on TiSi₂(001) the inhibitor stays, and on HfO₂ it thins or decomposes. On TiSi₂(001) the layer's form lasts only by the energy of its own first molecule, which is lower than that of the product that the reaction's path reached. On TiSi₂(001) H₂O removes a better-held molecule of the layer in about 10^-4 s (C₅H₁₃O₂Si* + H₂O → C₅H₁₄O₂Si + OH*, +0.6 eV). What that leaves can differ from the calculated gap. On TiSi₂(001) the layer may decompose far sooner than calculated, by a scission that wasn't searched. On TiSi₂(001) each of its molecules keeps a reactive group on its Si, whose further reactions are left out. On HfO₂ heat removes a better-held molecule of the layer in very roughly 10^-1 s (C₅H₁₃O₃Si* + H* → C₅H₁₄O₃Si, +2.2 eV), which may only thin it, as it's crowded. What that leaves can differ from the calculated gap. On HfO₂ H₂O removes a better-held molecule of the layer in about 10^0 s (C₅H₁₃O₃Si* + H₂O → C₅H₁₄O₃Si + OH*, +0.9 eV), which may only thin it, as it's crowded. What that leaves can differ from the calculated gap. By ωB97M-V, on HfO₂ it stays.", "without the inhibitor": "By r²SCAN+rVV10, on TiSi₂(001) the precursor binds by 3.5 eV and stays, and is assumed to be taken up at every collision, which is an upper limit, as any barrier on its way in is left out. On HfO₂ the precursor is taken up by reacting (O–H* + Hf(NMe₂)₄ → O–Hf(NMe₂)₃* + HNMe₂), at about 10^4 s⁻¹. Its calculated uptake is within tenfold on the two by all 3 methods. It's over 1 s⁻¹ on both by all 3 methods."}}}